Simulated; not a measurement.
{"formula": "MnGa2Se2S2", "space_group": "P1", "property": "surface energy and band edges", "of": {"face": "(1 0 -1)", "terminations": ["Se, with Ga at 0.55 Å beneath it as cut", "S, with Mn at 0.65 Å, S at 1.30 Å and Ga at 1.83 Å beneath it as cut"]}, "method": {"name": "r²SCAN on a slab", "program": "dft"}, "notes": ["The cut breaks 3.0 Ga–S (2.30 Å) and 3.0 Mn–Se (2.54 Å) bonds per nm², for the two new faces together.", "The slab's two sides differ, so its energy and stress are their means, and any pair of numbers is in the order of the terminations.", "The slab is bare and stoichiometric. A learned potential (PET-OMat) chose its cut.", "The remaining notes are on the crystal's structure and ground state.", "r²SCAN can choose the wrong magnetic order, or give one to a crystal that really has none."], "caution": "Some of these results are doubtful; see the notes after them.", "values": {"mean_surface_energy_J_per_m2": null, "ionisation_energy_eV": null, "electron_affinity_eV": null}, "structure": {"cell": {"a": 5.564, "b": 5.599, "c": 6.543, "alpha": 114.47, "beta": 114.74, "gamma": 90.1}, "sites": [["Mn", "1a", 0, 0, 0], ["Ga", "1a", 0.259, 0.7622, 0.4985], ["Ga", "1a", 0.4981, 0.5199, 0.9971], ["Se", "1a", 0.1149, 0.1455, 0.726], ["Se", "1a", 0.8683, 0.4003, 0.2699], ["S", "1a", 0.387, 0.8766, 0.2546], ["S", "1a", 0.6096, 0.6309, 0.7425]], "relaxed_in": "r²SCAN", "starting_structure": "a calculated one from the Open Quantum Materials Database", "slab": {"atoms": 70, "thickness_A": 24.5, "surface_cell": {"a": 6.58, "b": 10.38, "gamma": 100.8}}}, "ground_state": {"method": "r²SCAN", "program": "dft", "energy_above_hull_meV_per_atom": 5, "magnetic_order": "antiferromagnetic"}, "notes_on_the_results": {"notes": ["As cut, the slab has an electric field inside, from a polar cut or from charge that passes between its sides, and it wasn't relaxed. Another termination of this face needn't have one. Such a field tilts a slab's levels, and makes its energy depend on its thickness. So its figures are unreliable, and none is given as a value.", "The remaining notes are on the crystal's structure and ground state.", "Without a U, the gap in r²SCAN of a compound with moments on an open d shell can be several times too narrow."], "on_the_method": {"known_error": "None applies, since it gives no value."}}, "run_times": {"this_property": ["The learned potential PET-OMat, first guess at the structure, which DFT may not use (14 atoms): 7 s on 4 vCPUs (Intel Xeon).", "The learned potential PET-OMat, screening and relaxations of candidate slabs, 6 runs (at most 96 atoms): from 46 s (1 face) to 5.8 min (14 faces) on 16 vCPUs (AMD EPYC), summing to 15 min.", "r²SCAN single point, 32 runs (spin-polarised): from 12 s (14 atoms, 40 k-points) to 15 min (70 atoms, 54 k-points, cell with vacuum) on 16 vCPUs (Intel Xeon), summing to 2.4 h.", "r²SCAN single point with band energies (14 atoms, 24 k-points, bands at 1 k-point, spin-polarised): 30 s on 4 vCPUs (Intel Xeon).", "HSE06 single point with band energies (14 atoms, 24 k-points, bands at 5 k-points, spin-polarised): 74 s on 16 vCPUs (Intel Xeon).", "Together these used 43 vCPU-hours.", "These runs were for 10 cuts of its faces together."]}}